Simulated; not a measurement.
{"material": "A free film of monoclinic (P2₁/c) ZrO2 with (111) faces, 8 layers of cations thick, at its crystal's own lattice, with 4 × (O replaced by 2 F) on each face of the cell", "series": ["A free film of monoclinic (P2₁/c) ZrO2 with (111) faces, 8 layers of cations thick, at its crystal's own lattice, with both faces ended alike. What changes is the ending.", "A free film of monoclinic (P2₁/c) ZrO2 with (111) faces, at its crystal's own lattice, with 4 × (O replaced by 2 F) on each face of the cell. What changes is the thickness.", "A free film of a compound in the phase monoclinic (P2₁/c) with (111) faces, 8 layers of cations thick, at its crystal's own lattice, with 4 × (O replaced by 2 F) on each face of the cell. What changes is the compound.", "A free film of ZrO2 with faces that come from the fluorite cube's {111}, 8 layers of cations thick, at its crystal's own lattice, with 4 × (O replaced by 2 F) on each face of the cell. What changes is the phase and its face."], "method": "Plane-wave PAW DFT in VASP 6.6.1, with static nuclei and a 600 eV cutoff, on a neutral periodic film of Zr32O56F16 with 14 Å of vacuum and a dipole correction. It was cut from the crystal's r²SCAN+rVV10 structure (indexed on a cell of 5.130, 5.234 and 5.291 Å at 90.0°, 99.1° and 90.0°), with a face of 7.328 × 7.442 Å at 115.0°. Energies are on a 1×2 k-mesh that is shifted off Γ. Levels are on a 2×2 one with Γ, which can miss a band's edge, and so are HSE06's energies, as differences from r²SCAN+rVV10's. One-shot HSE06 is HSE06's energy and levels on r²SCAN+rVV10's orbitals, without self-consistency. There is no vibrational energy, substrate or electrode. The learned potential PET-MAD, with an electrostatic term of ours, relaxed 699 arrangements of a face on 1 cut of the crystal, with the inside held, and then 48 whole films. It also relaxed 4 starts made from the forms that like films take at another thickness or strain, in a smaller cell or in a like compound. This film comes from such a start. With steps from PET-MAD, r²SCAN+rVV10 relaxed 6 structures, and this is the lowest that keeps the phase. The others ended +0.09, +0.21, +0.30, +0.34 and +0.34 eV from it. No larger cell was searched, and no other phase unless this film or a like one fell into it. Every atom was free, with no symmetry. The other functionals' values are single points on that structure and on its crystal's. By our own marks, a film keeps its phase if at most a twentieth of its middle layers' bonds break, as few are new, and as vectors they lie within 0.42 Å of the crystal's on average. A bond that moves by over 1.2 Å counts as broken.", "known_errors": ["We have no measured energy for this sort of ending.", "The crystals' ionisation energies in HSE06, one-shot or self-consistent, against 9 from photoemission on oxides and GaN: 7% off on average (our mark is 10%), and 3 are too large in size; the changes between them are 71% off (mark 50%), and 24 of 27 go the right way. This missed our marks.", "A search with twice the effort, from another seed, found a lower form, by over 0.02 J/m², in 3 of 34 films with an ending or moved ions that keep their phase. The largest gain was 0.09 J/m², or 8% of their mean surface energy.", "The records give the forms so found, but a film with no such start may have missed as much.", "In PBEsol, Quantum ESPRESSO's energies for each area differ from VASP's by 1.1% on average, in 82 of our bare films.", "On average over the 319 of our bare ZrO2 films that had both, one-shot HSE06 differs from self-consistent HSE06 by 0.2% in the energy for each area, +0.05 eV (+0.6%) in the ionisation energy and +0.12 eV (+2.4%) in the gap."], "doubts": ["It was cut through a plane of cations, which left at least one face grooved or stepped, with its outer plane only partly filled. Its layers here are equal groups of cations in order of their heights as cut, and one may span two planes."], "thickness_at_the_crystal's_density_nm": 2.27, "r²SCAN+rVV10_phase": "Of the 149 bonds that its middle has as cut, it has broken 0, and it has made 0 new. As vectors they lie 0.04 Å from the crystal's. The coordination there is 6.7. So it keeps its phase.", "energies": {"about": "The film's energy over that of its crystal and the gases, for the area of its two faces, so it's their mean. The cell takes up 16 HF and gives off 8 H2O, as free molecules at 0 K.", "surface_energy_J_per_m2": {"r²SCAN+rVV10": -0.881, "r²SCAN": -1.057, "PBEsol": -0.836, "LDA": -0.887, "one-shot HSE06": -0.95}, "the_compound's_usual_phase": "monoclinic (P2₁/c)", "the_film's_energy_over_that_phase's_crystal_and_the_gases_meV_per_cation": {"r²SCAN+rVV10": -169.8, "r²SCAN": -203.7, "PBEsol": -161.1, "LDA": -171.1, "one-shot HSE06": -183.2}, "coverage": "8.09 × (O replaced by 2 F) per nm²", "energy_of_the_change_from_the_bare_film_eV": {"for": "each (O replaced by 2 F)", "r²SCAN+rVV10": -1.886, "r²SCAN": -1.848, "PBEsol": -1.633, "LDA": -1.856, "one-shot HSE06": -1.691, "methods_agree_on_the_sign": "yes"}}, "r²SCAN+rVV10_stress": {"about": "The film's stress beyond its crystal's, as the mean of its two faces. It's positive where a face would shrink, and x is along the cell's first axis.", "surface_stress_N_per_m": {"xx": 1.46, "yy": 1.15, "xy": -0.16}}, "levels_eV": {"the_top's_vacuum_over_the_bottom's": {"r²SCAN+rVV10": 0.6, "r²SCAN": 0.6, "PBEsol": 0.54, "LDA": 0.54}, "about_the_edges": "Against the vacuum beside each face. The film's own edges are its last filled and first empty levels, wherever in the film they lie. The crystal's edges are those of the bulk, placed by the mean potential at the middle layers' cations, so they leave out surface states and confinement.", "the_film's_own_edges": {"r²SCAN+rVV10": {"top": {"ionisation_energy": 9.33, "electron_affinity": 5.15}, "bottom": {"ionisation_energy": 8.73, "electron_affinity": 4.55}, "gap": 4.18}, "one-shot HSE06": {"top": {"ionisation_energy": 10.06, "electron_affinity": 4.71}, "bottom": {"ionisation_energy": 9.46, "electron_affinity": 4.11}, "gap": 5.35}}, "the_crystal's_edges": {"r²SCAN+rVV10": {"top": {"ionisation_energy": 9.34, "electron_affinity": 5.2}, "bottom": {"ionisation_energy": 8.74, "electron_affinity": 4.6}, "gap": 4.15}, "one-shot HSE06": {"top": {"ionisation_energy": 10.07, "electron_affinity": 4.76}, "bottom": {"ionisation_energy": 9.47, "electron_affinity": 4.16}, "gap": 5.31}}, "change_in_the_crystal's_ionisation_energy_from_the_bare_film_as_the_faces'_mean": {"r²SCAN+rVV10": 1.8, "one-shot HSE06": 1.81, "methods_agree_on_the_sign": "yes"}}, "r²SCAN+rVV10_structure": {"about": "Coordinations are Hoppe's effective ones, with their weighted bond lengths. An anion's charge is Bader's, with its hydrogens'. A face's anions are those down to 1.2 Å under its outer layer of cations.", "space_group_within_0.05_A": "P1", "its_cut_leaves_two_like_faces": false, "the_crystal": {"coordination": 6.7, "bond_A": 2.143, "bader_charge_e": 2.67, "anions": ["4 O on 3 cations at 2.10 Å, -1.31 e", "4 O on 4 cations at 2.21 Å, -1.36 e"]}, "layers_of_cations_from_the_top": {"coordination": [6.3, 6.5, 6.7, 6.7, 6.7, 6.7, 6.5, 6.4], "bond_A": [2.094, 2.13, 2.142, 2.143, 2.142, 2.143, 2.127, 2.113], "bader_charge_e": [2.74, 2.69, 2.67, 2.67, 2.67, 2.67, 2.69, 2.76]}, "each_face's_anions_and_any_foreign_ones_inside": {"top": ["3 F on 1 cation at 1.89 Å, -0.67 e", "4 F on 2 cations at 2.12 Å, -0.75 e", "1 F on 3 cations at 2.27 Å, -0.78 e", "2 O on 3 cations at 2.10 Å, -1.30 e"], "bottom": ["1 F on 1 cation at 1.90 Å, -0.67 e", "6 F on 2 cations at 2.14 Å, -0.75 e", "4 O on 3 cations at 2.12 Å, -1.30 e"], "inside": ["1 F on 3 cations at 2.29 Å, -0.80 e"]}, "cell_A": [[7.328, 0.0, 0.0], [-3.15, 6.743, 0.0], [0.0, 0.0, 40.6]], "fractional_positions": {"F": "0.3768 0.7503 0.8272; 0.4499 0.1648 0.8154; 0.7097 0.0196 0.7786; 0.1312 0.8874 0.7758; 0.6487 0.4973 0.7648; 0.3322 0.6606 0.7618; 0.2352 0.2734 0.7528; 0.9180 0.3758 0.7466; 0.2089 0.1546 0.2802; 0.4898 0.0530 0.2653; 0.6495 0.3245 0.2212; 0.4208 0.8908 0.2133; 0.9930 0.2867 0.2127; 0.7489 0.8672 0.2024; 0.9379 0.6391 0.1953; 0.2647 0.5667 0.1728", "Zr": "0.4141 0.9322 0.7925; 0.1663 0.0129 0.7266; 0.7299 0.0808 0.7259; 0.7637 0.5699 0.7220; 0.2105 0.4952 0.7208; 0.5388 0.6788 0.6568; 0.0962 0.7467 0.6553; 0.5706 0.1537 0.6527; 0.1297 0.2206 0.6497; 0.8996 0.3359 0.5872; 0.4623 0.4064 0.5855; 0.9306 0.8082 0.5814; 0.4930 0.8801 0.5799; 0.2635 0.9947 0.5173; 0.8255 0.0646 0.5154; 0.2929 0.4663 0.5116; 0.8556 0.5363 0.5097; 0.6251 0.6506 0.4474; 0.1883 0.7233 0.4457; 0.6567 0.1254 0.4415; 0.2189 0.1954 0.4396; 0.9889 0.3109 0.3770; 0.5491 0.3793 0.3741; 0.0157 0.7815 0.3720; 0.5826 0.8514 0.3704; 0.3465 0.9603 0.3094; 0.9064 0.0389 0.3060; 0.9540 0.5122 0.2993; 0.3970 0.4586 0.2984; 0.7420 0.6303 0.2343; 0.7236 0.0851 0.2330; 0.2058 0.5981 0.2173", "O": "0.4466 0.0338 0.7408; 0.8559 0.8762 0.7312; 0.0896 0.7026 0.7114; 0.4877 0.5468 0.7057; 0.0467 0.2080 0.7007; 0.7031 0.3061 0.6952; 0.6041 0.9344 0.6837; 0.2611 0.0388 0.6770; 0.8126 0.6906 0.6698; 0.2151 0.5355 0.6665; 0.4517 0.3649 0.6409; 0.8524 0.2039 0.6362; 0.4046 0.8601 0.6305; 0.0619 0.9646 0.6234; 0.9715 0.5939 0.6129; 0.6283 0.6993 0.6064; 0.1780 0.3547 0.6013; 0.5785 0.1933 0.5968; 0.8158 0.0236 0.5706; 0.2157 0.8614 0.5658; 0.7641 0.5147 0.5603; 0.4246 0.6229 0.5535; 0.3303 0.2509 0.5436; 0.9915 0.3581 0.5366; 0.5416 0.0145 0.5312; 0.9402 0.8494 0.5265; 0.1785 0.6818 0.5005; 0.5773 0.5172 0.4959; 0.1277 0.1730 0.4904; 0.7877 0.2799 0.4836; 0.6948 0.9086 0.4735; 0.3546 0.0161 0.4667; 0.9025 0.6678 0.4611; 0.3030 0.5077 0.4565; 0.5399 0.3383 0.4303; 0.9416 0.1797 0.4258; 0.4910 0.8315 0.4206; 0.1437 0.9360 0.4143; 0.0598 0.5680 0.4033; 0.7137 0.6701 0.3965; 0.2669 0.3264 0.3904; 0.6663 0.1668 0.3862; 0.9023 0.9969 0.3614; 0.3071 0.8493 0.3579; 0.8567 0.4915 0.3501; 0.5183 0.5993 0.3425; 0.4256 0.2342 0.3307; 0.0774 0.3249 0.3262; 0.6280 0.9817 0.3221; 0.0290 0.8305 0.3167; 0.2720 0.6606 0.2963; 0.6787 0.5108 0.2834; 0.8747 0.2504 0.2735; 0.7837 0.8892 0.2619; 0.0129 0.6426 0.2522; 0.4144 0.5398 0.2424"}}, "notes_on_the_results": {"doubts": ["It lies on another cut of the crystal than the one that breaks the fewest bonds, on which it ended higher or left its phase. Like films may lie on either cut, and a difference between them can be mainly due to that.", "The bare film that its change counts from lies on another cut of the crystal, so that change includes rearranging the film from one cut to the other."]}, "run_times": ["a crystal's r²SCAN+rVV10 relaxation in VASP, with steps from PET-MAD (12 atoms): 274 s on 16 vCPUs (AMD EPYC).", "a search of the faces with the learned potential PET-MAD, 5 runs (96 to 104 atoms): 170 to 415 s each on 16 vCPUs (AMD EPYC, Intel Xeon).", "a film's r²SCAN+rVV10 relaxation in VASP, with steps from PET-MAD, 8 runs (96 to 104 atoms): 868 to 2,800 s each on 32 vCPUs (AMD EPYC, Intel Xeon).", "relaxations with the learned potential PET-MAD, 4 runs (96 to 104 atoms): 32 to 49 s each on 8 vCPUs (AMD EPYC, Intel Xeon).", "a film's single points in VASP, in r²SCAN+rVV10, r²SCAN, PBEsol and the LDA, with Bader's charges by critic2, 2 runs (96 to 104 atoms): 1,782 to 3,233 s each on 32 vCPUs (AMD EPYC).", "a film's one-shot HSE06 single point in VASP, after one in r²SCAN+rVV10, 2 runs (96 to 104 atoms): 2,673 to 4,949 s each on 32 vCPUs (AMD EPYC).", "a crystal's single points in VASP, in r²SCAN+rVV10, r²SCAN, PBEsol and the LDA, with Bader's charges by critic2 (12 atoms): 274 s on 8 vCPUs (AMD EPYC).", "a crystal's one-shot HSE06 single point in VASP, after one in r²SCAN+rVV10, 2 runs (12 atoms): 165 to 197 s each on 8 vCPUs (AMD EPYC, Intel Xeon).", "a crystal's single points in VASP, in r²SCAN+rVV10, r²SCAN, PBEsol and the LDA, with Bader's charges by critic2 (12 atoms): 179 s on 16 vCPUs (AMD EPYC).", "a molecule's r²SCAN+rVV10 relaxation in VASP, and its single points in the other functionals, 2 runs (2 to 3 atoms): 457 to 496 s each on 16 vCPUs (AMD EPYC)."]}